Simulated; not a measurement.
{"formula": "Ca3B2N4", "space_group": "Cmce", "property": "orbital make-up of the electronic states", "method": {"name": "r²SCAN, with Löwdin's projections of the states", "program": "our DFT code", "known_error": "In our tests on 61 crystals, our DFT code and VASP agreed within 0.05 eV on a centre and 1 point on a share nine times in ten, but another choice of orbitals often changes a share by 10 to 60% of itself, and typically moves a centre by 0.1 eV, or by 0.3 for an early metal's d and 0.7 for a metal's p."}, "notes": ["Our DFT code projects the states on free atoms' orbitals, made orthogonal by Löwdin's method, and our own script averages over energy, so counts and shares are approximate.", "A shell's centre is the mean energy of the middle 80% of its filled states, over all its element's atoms, and its marks are the means around their 10% and 90% points. Its count includes its share of the bonds, so a formally empty shell has one too.", "What a shell has below the lowest energy that is counted, as in the 2s bands of N, O and F, is left out, so its count can be short.", "Energies are from the valence-band top, and states are counted down to −12 eV. A shell may have gaps between its marks, so its centre is a mean and needn't be a level. Weight in a distant band can pull a mark far out, and the centre too.", "The shares of the highest filled and the lowest empty state are means over any states that are degenerate with them. Those within 0.3 eV can differ, since a flatter band nearby can outweigh that state.", "The empty d shell of Ca is projected on for the shares, and not for the counts.", "The d shell of Ca is wide enough to take in part of the neighbours' states, so its weight in the filled states can be too high.", "The remaining notes are on the crystal's structure and ground state.", "The gap in r²SCAN is typically 20 to 30% too narrow, by our tests."], "caution": "Some of these results are doubtful; see the notes after them.", "structure": {"cell": {"a": 10.195, "b": 7.307, "c": 20.92}, "sites": [["Ca", "4a", 0, 0, 0], ["Ca", "8f", 0, 0.034, 0.2456], ["Ca", "8f", 0, 0.2371, 0.8792], ["Ca", "16g", 0.2461, 0.0232, 0.3773], ["B", "8c", 0.25, 0.25, 0], ["B", "8e", 0.25, 0.2855, 0.25], ["B", "8f", 0, 0.2285, 0.63], ["N", "8f", 0, 0.0503, 0.6432], ["N", "8f", 0, 0.09, 0.1214], ["N", "16g", 0.1584, 0.2146, 0.7956], ["N", "16g", 0.1787, 0.2086, 0.9485]], "relaxed_in": "r²SCAN", "starting_structure": "a calculated one from the Materials Project"}, "values": {"filled_shells": {"B 2p": {"electrons_per_atom": 1.5, "centre_eV": -3.08, "lower_mark_eV": -4.0, "upper_mark_eV": -2.3}, "N 2p": {"electrons_per_atom": 4.5, "centre_eV": -2.31, "lower_mark_eV": -4.2, "upper_mark_eV": -0.5}}, "shares_within_0.3_eV_of_the_valence_band_top_percent": {"N 2p": 91, "Ca 3d": 6, "the rest": 3}, "shares_within_0.3_eV_of_the_conduction_band_bottom_percent": {"Ca 3d": 23, "N 2p": 6, "the rest": 70}, "shares_of_the_highest_filled_state_percent": {"N 2p": 96, "Ca 3d": 1, "the rest": 3}, "shares_of_the_lowest_empty_state_percent": {"Ca 3d": 22, "N 2p": 4, "the rest": 75}}, "ground_state": {"method": "r²SCAN", "program": "our DFT code", "energy_above_hull_meV_per_atom": 0, "magnetic_order": "none"}, "notes_on_the_results": {"notes": ["The rest of the states lies in shells that aren't named, such as most elements' outer s, or in no orbital, as between the atoms. At the conduction-band bottom it is so large that the named shells are a poor description. Most metals' empty p shells aren't projected on, so their neighbours' counts and shares take in part of that weight."]}, "run_times": {"this_property": ["Our DFT code, r²SCAN single point with density of states, 2 runs (54 atoms, 75 k-points, 300-point k-mesh for the density of states): 97 s to 2.2 min each on 16 vCPUs (AMD EPYC).", "Of these, the runs added for the analysis of the shells (methods run: r²SCAN) used 26 vCPU-minutes.", "Of these, the runs added for the analysis of the band edges (methods run: r²SCAN) used 36 vCPU-minutes.", "A calculation may also rest on runs that weren't added for it."]}}